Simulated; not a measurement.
{"formula": "CaIn2As2O7", "space_group": "R32", "property": "refractive index and optical absorption", "method": {"name": "r²SCAN by independent particles, moved to HSE06's gap, without excitons, local fields, phonons or spin–orbit coupling", "program": "dft", "known_error": "In our tests on 54 crystals with direct gaps over 1.2 eV, it missed the refractive index measured below the gap by 3% on average, while Abbe numbers were about a quarter too high, and absorption near the edge was often only half the measured."}, "notes": ["The remaining notes are on the crystal's structure and ground state.", "The gap in r²SCAN is typically 20 to 30% too narrow, by our tests."], "structure": {"cell": {"a": 5.402, "c": 24.955}, "sites": [["Ca", "3a", 0, 0, 0], ["In", "6c", 0, 0, 0.4215], ["As", "6c", 0, 0, 0.2394], ["O", "3b", 0, 0, 0.5], ["O", "18f", -0.0022, 0.2864, 0.2748]], "relaxed_in": "r²SCAN", "starting_structure": "a guess, made by putting other elements into a known structure and scaling its cell"}, "values": {"refractive_index_at_long_wavelengths": 1.8, "electronic_permittivity": 3.24, "refractive_index_at_589_nm": 1.84, "refractive_index_at_589_nm_by_polarisation": {"across c": 1.87, "along c": 1.78}, "birefringence_at_long_wavelengths": 0.082, "birefringence_at_589_nm": 0.091, "abbe_number": 25, "onset_of_direct_absorption_at_1_per_μm_eV": 4.34, "onset_above_band_gap_eV": 0.16, "onset_of_direct_absorption_at_10_per_μm_eV": 4.51, "direct_absorption_at_589_nm_per_μm": 0, "efficiency_of_an_ideal_solar_cell_0.5_μm_thick_by_direct_absorption_percent": 0.0}, "ground_state": {"method": "r²SCAN", "program": "dft", "energy_above_hull_meV_per_atom": 154, "magnetic_order": "none"}, "notes_on_the_results": {"notes": ["Every transition is moved up by 0.88 eV, which makes the least direct gap 4.19 eV, as in HSE06. That is also its band gap.", "The transition across r²SCAN's least direct gap, at Γ, is weak: its Kane energy 2|p|²/m is 0.33 eV, as a mean over polarisations (0.00 across c and 1.0 along c). The first transition at that point whose mean Kane energy is 1 eV or more lies 1.51 eV higher.", "Some polarisation reaches 1 per μm at 4.21 eV, and at 4.47 eV all of them do, a spread of 0.26 eV. By axis, it is first reached at 4.47 eV across c and 4.21 eV along c.", "Up to 11 eV, the mean ε₂, smoothed, has 5 peaks, of which the lowest in energy and the most prominent are 2.5 at 4.6 eV, 3.5 at 6.0 eV, 3.1 at 6.7 eV and 3.4 at 9.6 eV.", "The onsets share the error of HSE06's gap. In our tests on crystals other than halides to which it gave 4 to 6 eV, HSE06 missed 14 measured band gaps by 0.4 eV on average, nearly always too narrow, and 28 edges of absorption by as much, either way."]}, "run_times": {"this_property": ["HSE06 single point with band energies (12 atoms, 36 k-points, bands at 3 k-points): 27 s on 16 vCPUs (AMD EPYC).", "r²SCAN single point with independent-particle optics, 2 runs (12 atoms, 108 k-points): 24 s (1 k-point for the optics, 26 empty bands) and 16 min (48 empty bands) on 4 vCPUs (AMD EPYC).", "Together these used 72 vCPU-minutes."]}}